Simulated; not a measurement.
{"material": "CuAu(101) on B-ended NbB₂(0001) (aluminium diboride structure)", "family": "metal films on borides", "design": {"metal": "CuAu(101)", "substrate": "NbB2(0001):B"}, "interface": "CuAu(101) on B-ended NbB₂(0001) (aluminium diboride structure)", "metal_structure": "L1₀", "model": "A clean film on a clean face, at 0 K. It is strained to a common cell with at least six of its atoms to a layer, and never to a smaller one or a multiple of that, even where the two lattices match, so it usually meets the face at many different sites. The work of adhesion is the work to part them, or twice the metal's surface energy if that is less. The contact angle follows from it by the Young–Dupré equation.", "method": "r²SCAN+rVV10 with PAW at 450 eV, in the DFT code. The learned potential PET-MAD searched for the face's reconstruction and the film's placing, and DFT relaxed the lowest that it found, with the ceramic's lower half held and the film's outer layers rigid. There is no dipole correction. Each material's crystal and surface energy, and an insulator's band edges, were calculated once beforehand, and aren't among this design's timed runs.", "check_against_measurements": {"summary": "The work of adhesion was compared with published wetting, mostly read at second hand (Samsonov 1973, Passerone 2006 and 2007, and others). Nearly all is of liquid drops, whose works were divided by 0.78, the median ratio of the liquids' measured tensions to the calculated surface energies. On 18 pairs, changes were 1.21 J/m² off, against 1.36 for predicting none. All 18 were calculated to wet fully, though 13 were measured at over 90°, perhaps on oxidised faces. Each value is then twice the metal's surface energy, whatever the substrate. With one disputed pair, Cu on TiB₂, the method is no better than predicting no change. The height is unchecked. Those pairs are all on TiB₂, ZrB₂ and HfB₂, so the other borides are unchecked, as are films of Sb, Bi and compounds.", "properties": {"work of adhesion": {"bar": "missed, with an error in a change of 1.21 J/m² where at most 0.45 was allowed, and 55% of signs right where 80% were needed", "least_change_taken_as_resolved": "1.3 J/m²"}}}, "warnings": ["The film is perfectly ordered, and none of its elements is let gather at a face. Its contact angle is only formal."], "work_of_adhesion_J_per_m2": 2.71, "work_to_part_J_per_m2": 2.71, "work_to_part_before_sides_relax_J_per_m2": 2.97, "work_to_part_by_PET_MAD_J_per_m2": 1.85, "given_back_as_sides_relax_J_per_m2": {"film": 0.22, "ceramic": 0.04}, "contact_angle_degrees": 22, "metal_surface_energy_J_per_m2": 1.41, "ceramic_surface_energy_mean_of_both_faces_J_per_m2": 3.32, "first_layer_above_highest_ceramic_atom_angstrom": 2.01, "first_layer_to_nearest_ceramic_atom": {"Au–B": {"least_angstrom": 2.3, "mean_angstrom": 2.38, "film_atoms": 8, "film_atoms_near_the_least": 8, "near_means_within_angstrom": 0.35}, "Au–Nb": {"least_angstrom": 4.05, "mean_angstrom": 4.14, "film_atoms": 8, "film_atoms_near_the_least": 8, "near_means_within_angstrom": 0.35}, "Cu–B": {"least_angstrom": 2.07, "mean_angstrom": 2.12, "film_atoms": 8, "film_atoms_near_the_least": 8, "near_means_within_angstrom": 0.35}, "Cu–Nb": {"least_angstrom": 2.97, "mean_angstrom": 3.75, "film_atoms": 8, "film_atoms_near_the_least": 1, "near_means_within_angstrom": 0.35}}, "in_the_top_angstrom_of_a_cell_of_the_bare_face": "2 B", "area_angstrom2": 99.9, "film_principal_strains": [-0.0046, -0.0285], "angle_as_laid_between_film_shortest_in_plane_bond_and_face_shortest_repeat_degrees": 10.9, "k_mesh": [3, 3, 1], "crystals": ["CuAu is indexed in P4/mmm, with a = 2.845 Å, c = 3.533 Å, as DFT relaxed it. It started from the Crystallography Open Database's entry 9004223, which PET-MAD relaxed first."], "structure_relaxed_by_PET_MAD": {"cell_angstrom": [[-4.65, 8.053, 0.0], [-7.749, -8.053, 0.0], [0.0, 0.0, 28.094]], "elements": ["B", "B", "B", "B", "B", "B", "B", "B", "B", "B", "B", "B", "B", "B", "B", "B", "B", "B", "B", "B", "B", "B", "B", "B", "Nb", "Nb", "Nb", "Nb", "Nb", "Nb", "Nb", "Nb", "Nb", "Nb", "Nb", "Nb", "B", "B", "B", "B", "B", "B", "B", "B", "B", "B", "B", "B", "B", "B", "B", "B", "B", "B", "B", "B", "B", "B", "B", "B", "Nb", "Nb", "Nb", "Nb", "Nb", "Nb", "Nb", "Nb", "Nb", "Nb", "Nb", "Nb", "B", "B", "B", "B", "B", "B", "B", "B", "B", "B", "B", "B", "B", "B", "B", "B", "B", "B", "B", "B", "B", "B", "B", "B", "Nb", "Nb", "Nb", "Nb", "Nb", "Nb", "Nb", "Nb", "Nb", "Nb", "Nb", "Nb", "Cu", "Cu", "Cu", "Cu", "Cu", "Cu", "Cu", "Cu", "Au", "Au", "Au", "Au", "Au", "Au", "Au", "Au", "Cu", "Cu", "Cu", "Cu", "Cu", "Cu", "Cu", "Cu", "Au", "Au", "Au", "Au", "Au", "Au", "Au", "Au", "Cu", "Cu", "Cu", "Cu", "Cu", "Cu", "Cu", "Cu", "Au", "Au", "Au", "Au", "Au", "Au", "Au", "Au", "Cu", "Cu", "Cu", "Cu", "Cu", "Cu", "Cu", "Cu", "Au", "Au", "Au", "Au", "Au", "Au", "Au", "Au"], "positions_angstrom": [[-9.303, -1.819, 13.69], [-7.709, 0.908, 13.683], [-6.193, 3.577, 13.697], [-7.744, -4.475, 13.63], [-6.182, -1.81, 13.729], [-4.624, 0.88, 13.656], [-3.091, 3.57, 13.644], [-10.876, 0.905, 13.684], [-4.661, -4.453, 13.705], [-3.116, -1.781, 13.7], [-1.558, 0.899, 13.609], [-4.679, 6.262, 13.696], [-7.722, -0.905, 13.679], [-6.168, 1.786, 13.677], [-4.653, 4.47, 13.689], [-6.205, -3.581, 13.631], [-4.638, -0.902, 13.611], [-3.081, 1.778, 13.703], [-9.288, -3.6, 13.703], [-9.295, 1.818, 13.693], [-7.756, 4.481, 13.645], [-1.572, -0.881, 13.654], [-7.768, -6.245, 13.728], [-10.886, -0.908, 13.685], [-9.298, 0.002, 12.051], [-7.757, 2.696, 12.021], [-6.205, 5.368, 12.023], [-7.744, -2.676, 12.019], [-6.195, 0.008, 12.028], [-4.641, 2.686, 12.022], [-10.839, -2.695, 12.022], [-6.201, -5.375, 12.019], [-4.647, -2.685, 11.992], [-3.099, 0.001, 11.99], [-9.3, -5.366, 11.992], [-7.751, -8.06, 12.03], [-9.299, -1.785, 10.344], [-7.753, 0.895, 10.346], [-6.199, 3.58, 10.344], [-7.748, -4.473, 10.338], [-6.203, -1.787, 10.341], [-4.653, 0.897, 10.336], [-3.1, 3.582, 10.336], [-10.846, 0.891, 10.344], [-4.65, -4.478, 10.34], [-3.098, -1.791, 10.335], [-1.547, 0.894, 10.333], [-4.647, 6.264, 10.346], [-7.752, -0.891, 10.343], [-6.202, 1.789, 10.345], [-4.65, 4.474, 10.343], [-6.2, -3.581, 10.338], [-4.652, -0.894, 10.332], [-3.102, 1.791, 10.334], [-9.299, -3.575, 10.34], [-9.3, 1.786, 10.344], [-7.749, 4.472, 10.336], [-1.546, -0.897, 10.337], [-7.745, -6.267, 10.342], [-10.846, -0.894, 10.346], [-9.299, 0.0, 8.665], [-7.749, 2.684, 8.665], [-6.199, 5.369, 8.665], [-7.749, -2.684, 8.665], [-6.199, -0.0, 8.665], [-4.65, 2.684, 8.665], [-3.1, 5.369, 8.665], [-6.199, -5.369, 8.665], [-4.65, -2.684, 8.665], [-3.1, 0.0, 8.665], [-1.55, 2.684, 8.665], [0.0, 0.0, 8.665], [-9.3, -1.79, 6.991], [-7.75, 0.895, 6.991], [-6.2, 3.579, 6.991], [-7.75, -4.474, 6.991], [-6.2, -1.79, 6.991], [-4.65, 0.895, 6.991], [-3.1, 3.579, 6.991], [-10.85, 0.895, 6.991], [-4.65, -4.474, 6.991], [-3.1, -1.79, 6.991], [-1.55, 0.895, 6.991], [-4.65, 6.264, 6.991], [-7.749, -0.894, 6.991], [-6.199, 1.79, 6.991], [-4.649, 4.474, 6.991], [-6.199, -3.579, 6.991], [-4.649, -0.894, 6.991], [-3.099, 1.79, 6.991], [-9.298, -3.579, 6.991], [-9.298, 1.79, 6.991], [-7.749, 4.474, 6.991], [-1.549, -0.894, 6.991], [-7.749, -6.263, 6.991], [-10.848, -0.894, 6.991], [-9.299, 0.0, 5.5], [-7.749, 2.685, 5.5], [-6.199, 5.369, 5.5], [-7.749, -2.684, 5.5], [-6.199, 0.0, 5.5], [-4.65, 2.685, 5.5], [-10.849, -2.684, 5.5], [-6.199, -5.369, 5.5], [-4.65, -2.684, 5.5], [-3.1, 0.0, 5.5], [-9.299, -5.369, 5.5], [-7.749, -8.053, 5.5], [-11.355, -1.977, 15.541], [-20.284, -4.966, 15.64], [-13.159, -4.026, 15.649], [-14.428, 1.122, 15.613], [-14.932, -6.057, 15.523], [-16.529, -1.123, 15.61], [-17.043, -8.065, 15.025], [-18.424, -3.093, 15.638], [-13.879, -1.382, 15.932], [-15.259, 3.54, 15.949], [-15.705, -3.541, 15.958], [-17.064, 1.374, 15.943], [-17.515, -5.586, 15.973], [-19.156, -0.604, 15.978], [-19.546, -7.45, 15.982], [-21.171, -2.49, 15.96], [-12.81, -0.537, 18.188], [-21.931, -3.576, 18.212], [-14.734, -2.559, 18.188], [-16.114, 2.464, 18.189], [-16.672, -4.563, 18.224], [-18.055, 0.438, 18.189], [-18.6, -6.558, 18.23], [-20.018, -1.584, 18.223], [-12.128, -3.064, 17.99], [-13.476, 1.967, 18.0], [-14.05, -5.104, 17.98], [-15.416, -0.056, 18.01], [-15.988, -7.117, 17.982], [-17.35, -2.075, 18.001], [-17.953, -9.092, 17.991], [-19.284, -4.08, 17.984], [-10.783, -2.427, 20.378], [-19.888, -5.447, 20.378], [-12.72, -4.44, 20.378], [-14.076, 0.593, 20.378], [-14.657, -6.454, 20.378], [-16.013, -1.42, 20.378], [-16.595, -8.467, 20.378], [-17.951, -3.434, 20.378], [-13.398, -1.924, 20.378], [-14.754, 3.11, 20.378], [-15.335, -3.937, 20.378], [-16.692, 1.096, 20.378], [-17.273, -5.95, 20.378], [-18.629, -0.917, 20.378], [-19.21, -7.964, 20.378], [-20.566, -2.93, 20.378], [-12.078, -1.239, 22.594], [-21.184, -4.259, 22.594], [-14.016, -3.252, 22.594], [-15.372, 1.781, 22.594], [-15.953, -5.265, 22.594], [-17.309, -0.232, 22.594], [-17.89, -7.279, 22.594], [-19.246, -2.245, 22.594], [-11.4, -3.755, 22.594], [-12.756, 1.278, 22.594], [-13.338, -5.769, 22.594], [-14.694, -0.735, 22.594], [-15.275, -7.782, 22.594], [-16.631, -2.749, 22.594], [-17.212, -9.795, 22.594], [-18.568, -4.762, 22.594]]}, "structure_relaxed_by_DFT": {"cell_angstrom": [[-4.65, 8.053, 0.0], [-7.749, -8.053, 0.0], [0.0, 0.0, 28.094]], "elements": ["B", "B", "B", "B", "B", "B", "B", "B", "B", "B", "B", "B", "B", "B", "B", "B", "B", "B", "B", "B", "B", "B", "B", "B", "Nb", "Nb", "Nb", "Nb", "Nb", "Nb", "Nb", "Nb", "Nb", "Nb", "Nb", "Nb", "B", "B", "B", "B", "B", "B", "B", "B", "B", "B", "B", "B", "B", "B", "B", "B", "B", "B", "B", "B", "B", "B", "B", "B", "Nb", "Nb", "Nb", "Nb", "Nb", "Nb", "Nb", "Nb", "Nb", "Nb", "Nb", "Nb", "B", "B", "B", "B", "B", "B", "B", "B", "B", "B", "B", "B", "B", "B", "B", "B", "B", "B", "B", "B", "B", "B", "B", "B", "Nb", "Nb", "Nb", "Nb", "Nb", "Nb", "Nb", "Nb", "Nb", "Nb", "Nb", "Nb", "Cu", "Cu", "Cu", "Cu", "Cu", "Cu", "Cu", "Cu", "Au", "Au", "Au", "Au", "Au", "Au", "Au", "Au", "Cu", "Cu", "Cu", "Cu", "Cu", "Cu", "Cu", "Cu", "Au", "Au", "Au", "Au", "Au", "Au", "Au", "Au", "Cu", "Cu", "Cu", "Cu", "Cu", "Cu", "Cu", "Cu", "Au", "Au", "Au", "Au", "Au", "Au", "Au", "Au", "Cu", "Cu", "Cu", "Cu", "Cu", "Cu", "Cu", "Cu", "Au", "Au", "Au", "Au", "Au", "Au", "Au", "Au"], "positions_angstrom": [[-9.29, -1.816, 13.659], [-7.718, 0.918, 13.645], [-6.191, 3.586, 13.657], [-7.743, -4.478, 13.591], [-6.181, -1.801, 13.703], [-4.631, 0.891, 13.634], [-3.085, 3.574, 13.629], [-10.883, 0.9, 13.65], [-4.665, -4.456, 13.682], [-3.116, -1.779, 13.672], [-1.56, 0.899, 13.576], [-4.668, 6.259, 13.66], [-7.716, -0.898, 13.649], [-6.18, 1.794, 13.653], [-4.657, 4.467, 13.651], [-6.204, -3.573, 13.592], [-4.638, -0.898, 13.575], [-3.082, 1.779, 13.673], [-9.283, -3.596, 13.688], [-9.307, 1.819, 13.663], [-7.762, 4.481, 13.632], [-1.566, -0.89, 13.633], [-7.767, -6.25, 13.702], [-10.881, -0.917, 13.643], [-9.299, 0.0, 12.003], [-7.76, 2.695, 11.986], [-6.208, 5.367, 11.983], [-7.747, -2.678, 11.98], [-6.192, 0.008, 11.987], [-4.64, 2.687, 11.982], [-10.838, -2.694, 11.985], [-6.2, -5.373, 11.978], [-4.648, -2.684, 11.956], [-3.099, 0.001, 11.957], [-9.3, -5.368, 11.959], [-7.755, -8.06, 11.988], [-9.298, -1.784, 10.333], [-7.752, 0.896, 10.337], [-6.199, 3.58, 10.339], [-7.747, -4.473, 10.327], [-6.203, -1.788, 10.333], [-4.654, 0.896, 10.326], [-3.099, 3.582, 10.325], [-10.845, 0.891, 10.332], [-4.65, -4.478, 10.333], [-3.099, -1.79, 10.33], [-1.547, 0.894, 10.321], [-4.646, 6.263, 10.336], [-7.753, -0.89, 10.332], [-6.203, 1.79, 10.335], [-4.65, 4.474, 10.338], [-6.201, -3.58, 10.327], [-4.652, -0.894, 10.321], [-3.1, 1.791, 10.33], [-9.299, -3.575, 10.334], [-9.299, 1.785, 10.333], [-7.749, 4.472, 10.326], [-1.545, -0.896, 10.326], [-7.746, -6.265, 10.333], [-10.846, -0.895, 10.336], [-9.299, 0.0, 8.665], [-7.749, 2.684, 8.665], [-6.199, 5.369, 8.665], [-7.749, -2.684, 8.665], [-6.199, 0.0, 8.665], [-4.65, 2.684, 8.665], [-3.1, 5.369, 8.665], [-6.199, -5.369, 8.665], [-4.65, -2.684, 8.665], [-3.1, 0.0, 8.665], [-1.55, 2.684, 8.665], [0.0, 0.0, 8.665], [-9.3, -1.79, 6.991], [-7.75, 0.895, 6.991], [-6.2, 3.579, 6.991], [-7.75, -4.474, 6.991], [-6.2, -1.79, 6.991], [-4.65, 0.895, 6.991], [-3.1, 3.579, 6.991], [-10.85, 0.895, 6.991], [-4.65, -4.474, 6.991], [-3.1, -1.79, 6.991], [-1.55, 0.895, 6.991], [-4.65, 6.264, 6.991], [-7.749, -0.894, 6.991], [-6.199, 1.79, 6.991], [-4.649, 4.474, 6.991], [-6.199, -3.579, 6.991], [-4.649, -0.894, 6.991], [-3.099, 1.79, 6.991], [-9.298, -3.579, 6.991], [-9.298, 1.79, 6.991], [-7.749, 4.474, 6.991], [-1.549, -0.894, 6.991], [-7.749, -6.263, 6.991], [-10.848, -0.894, 6.991], [-9.299, 0.0, 5.5], [-7.749, 2.685, 5.5], [-6.199, 5.369, 5.5], [-7.749, -2.684, 5.5], [-6.199, 0.0, 5.5], [-4.65, 2.685, 5.5], [-10.849, -2.684, 5.5], [-6.199, -5.369, 5.5], [-4.65, -2.684, 5.5], [-3.1, 0.0, 5.5], [-9.299, -5.369, 5.5], [-7.749, -8.053, 5.5], [-11.399, -1.923, 15.551], [-20.318, -4.925, 15.606], [-13.17, -4.011, 15.613], [-14.448, 1.144, 15.586], [-14.937, -6.099, 15.54], [-16.548, -1.12, 15.586], [-17.051, -8.047, 14.976], [-18.424, -3.101, 15.604], [-13.913, -1.352, 15.895], [-15.287, 3.556, 15.923], [-15.704, -3.533, 15.923], [-17.076, 1.375, 15.899], [-17.51, -5.574, 15.933], [-19.174, -0.632, 15.94], [-19.569, -7.392, 15.936], [-21.228, -2.46, 15.929], [-12.857, -0.487, 18.133], [-21.991, -3.524, 18.171], [-14.786, -2.518, 18.144], [-16.17, 2.505, 18.145], [-16.722, -4.532, 18.171], [-18.101, 0.473, 18.132], [-18.646, -6.509, 18.18], [-20.076, -1.547, 18.179], [-12.181, -3.021, 17.916], [-13.523, 2.014, 17.93], [-14.094, -5.07, 17.912], [-15.462, -0.018, 17.934], [-16.023, -7.09, 17.919], [-17.398, -2.047, 17.935], [-18.005, -9.044, 17.912], [-19.336, -4.039, 17.908], [-10.763, -2.453, 20.295], [-19.868, -5.473, 20.295], [-12.7, -4.466, 20.295], [-14.056, 0.567, 20.295], [-14.637, -6.48, 20.295], [-15.993, -1.446, 20.295], [-16.575, -8.493, 20.295], [-17.931, -3.46, 20.295], [-13.378, -1.95, 20.295], [-14.734, 3.084, 20.295], [-15.315, -3.963, 20.295], [-16.672, 1.07, 20.295], [-17.253, -5.976, 20.295], [-18.609, -0.943, 20.295], [-19.19, -7.99, 20.295], [-20.546, -2.956, 20.295], [-12.058, -1.265, 22.511], [-21.164, -4.285, 22.511], [-13.996, -3.278, 22.511], [-15.352, 1.755, 22.511], [-15.933, -5.292, 22.511], [-17.289, -0.258, 22.511], [-17.87, -7.305, 22.511], [-19.226, -2.272, 22.511], [-11.38, -3.782, 22.511], [-12.736, 1.252, 22.511], [-13.318, -5.795, 22.511], [-14.674, -0.762, 22.511], [-15.255, -7.808, 22.511], [-16.611, -2.775, 22.511], [-17.192, -9.822, 22.511], [-18.548, -4.788, 22.511]]}, "run_times": ["search of a film's placings with PET-MAD (172 atoms): 95 s on 16 vCPUs (AMD EPYC).", "r²SCAN+rVV10 relaxation of a slab, 5 runs (64 to 172 atoms): 44 to 1,018 s each on 16 vCPUs (AMD EPYC)."]}